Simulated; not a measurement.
{"formula": "C20H8F12N2O8Ru2", "space_group": "P-1", "property": "relaxed structure and formation energy", "method": {"name": "r²SCAN+rVV10", "program": "dft", "known_error": "On molecular and organic crystals with hydrogen in our tests, none with a Hubbard U, it put 14 formation energies 0.1 eV per atom below their measured enthalpies, and made volumes 5% too small, on average. Its competing phases and elements may have used any of our builds. Put on one zero, their energies agreed within 0.13 meV per atom in nine of ten, but about one magnetic run in fifty ended in another state."}, "notes": ["The hull is built from a list of measured and predicted phases of these elements, in the same method. Most of those were relaxed by a learned potential and then loosely by DFT, which in a few left the potential's cell as it was.", "In our tests the cohesive energies of 22 transition metals missed by 0.4 eV per atom on average, and a compound carries its elements' errors in proportion.", "An organic compound can lie far above the hull and still keep, since its bonds change only over high barriers.", "The groups are judged by their atoms' distances, and leave out bonds to metals.", "A label such as H1 counts that element's sites, in the structure's order.", "The formation energy is relative to N₂ molecules, H₂ molecules, hcp Ru, graphite, O₂ molecules and F₂ molecules.", "Our list of phases has no other structure of this formula, so none was compared.", "Its gap is called direct or indirect in the zone of the magnetic cell, which is twice as large as the crystal's primitive cell and folds its bands.", "Without a U, the gap in r²SCAN+rVV10 of a compound with moments on an open d shell can be several times too narrow.", "The calculation leaves out spin–orbit coupling, which is strong on Ru, and can change or remove the moments, and with them the order and any gap.", "r²SCAN+rVV10 can choose the wrong magnetic order, or give one to a crystal that really has none."], "values": {"formation_energy_eV_per_atom": -0.818, "energy_above_hull_meV_per_atom": 226, "cohesive_energy_eV_per_atom": 5.23, "band_gap_eV": 0.53, "gap_is_direct": true, "least_direct_gap_eV": 0.53, "density_g_per_cm3": 2.31, "volume_Å3_per_atom": 11.54, "magnetic_order": "antiferromagnetic", "kind_of_order_is_decided_in_this_method": true, "net_moment_μB_per_formula_unit": 0.0, "covalent_groups_of_non_metals_per_formula_unit": {"C12H8N2": 1, "C2F3O2": 4}, "dimensions_of_bonding": 1, "is_polar": false, "nearest_neighbours_Å": {"H–C": 1.08, "C–O": 1.25, "C–F": 1.33, "N–C": 1.35, "Ru–O": 2.06}, "neighbours": {"N": "2 C at 1.35 Å (118° apart) and 1 Ru at 2.40 Å", "H1, H2, H3 and H4": "1 C at 1.08 Å", "Ru": "4 O (1 at 2.06 and 3 at 2.07 Å), 1 Ru at 2.31 Å and 1 N at 2.40 Å", "C1 and C6": "2 O at 1.25 to 1.26 Å (127 to 128° apart) and 1 C at 1.54 Å", "C2 and C3": "1 N at 1.35 Å and 2 C at 1.42 to 1.44 Å", "C4 and C10": "3 F at 1.33 to 1.35 Å and 1 C at 1.54 Å", "C5, C7, C8 and C9": "1 H at 1.08 Å and 2 C at 1.36 to 1.42 Å (C–C–C 121°)", "O1, O2, O3 and O4": "1 C at 1.25 to 1.26 Å and 1 Ru at 2.06 to 2.07 Å (C–O–Ru 116 to 118°)", "F1, F2, F3, F4, F5 and F6": "1 C at 1.33 to 1.35 Å"}, "lowest_mixture_of_other_formulas": [{"formula": "C", "share_of_atoms": 0.272}, {"formula": "NH4(HF)3F", "space_group": "R3c", "share_of_atoms": 0.264, "formation_energy_eV_per_atom": -1.365, "structure_is_from": "the Materials Project"}, {"formula": "CO2", "space_group": "Pa-3", "share_of_atoms": 0.231, "formation_energy_eV_per_atom": -1.384, "structure_is_from": "the Materials Project"}, {"formula": "CF4", "space_group": "C2/c", "share_of_atoms": 0.179, "formation_energy_eV_per_atom": -2.036, "structure_is_from": "the Materials Project"}, {"formula": "Ru", "share_of_atoms": 0.038}, {"formula": "N2", "space_group": "P4_2/mnm", "share_of_atoms": 0.017, "formation_energy_eV_per_atom": -0.047, "structure_is_from": "the Materials Project"}], "energy_above_that_mixture_meV_per_atom": 226}, "structure": {"cell": {"a": 8.387, "b": 8.638, "c": 8.975, "alpha": 112.41, "beta": 92.35, "gamma": 91.3}, "sites": [["N", "2i", 0.0143, 0.3852, 0.3388], ["H", "2i", 0.2324, 0.629, 0.8551], ["H", "2i", 0.2958, 0.2559, 0.2846], ["H", "2i", 0.4789, 0.477, 0.7758], ["H", "2i", 0.5118, 0.2929, 0.4893], ["Ru", "2i", 0.0017, 0.1317, 0.1013], ["C", "2i", 0.1167, 0.8746, 0.2032], ["C", "2i", 0.1197, 0.5298, 0.6155], ["C", "2i", 0.1354, 0.4157, 0.451], ["C", "2i", 0.1739, 0.8044, 0.3291], ["C", "2i", 0.2468, 0.5483, 0.731], ["C", "2i", 0.2789, 0.0696, 0.9143], ["C", "2i", 0.2813, 0.3346, 0.4091], ["C", "2i", 0.3831, 0.4628, 0.6864], ["C", "2i", 0.4013, 0.3567, 0.5235], ["C", "2i", 0.4389, 0.1119, 0.8577], ["O", "2i", 0.0937, 0.7724, 0.06], ["O", "2i", 0.094, 0.0286, 0.2578], ["O", "2i", 0.2206, 0.9248, 0.836], ["O", "2i", 0.2211, 0.1836, 0.0304], ["F", "2i", 0.0489, 0.7867, 0.4111], ["F", "2i", 0.2375, 0.6549, 0.2604], ["F", "2i", 0.2823, 0.9083, 0.435], ["F", "2i", 0.4159, 0.1279, 0.7163], ["F", "2i", 0.4585, 0.0117, 0.1634], ["F", "2i", 0.5088, 0.2536, 0.9632]], "relaxed_in": "r²SCAN+rVV10", "before_relaxation": {"source": "a measured one from the Crystallography Open Database", "space_group": "P-1", "cell": {"a": 8.574, "b": 8.863, "c": 9.006, "alpha": 112.65, "beta": 93.21, "gamma": 90.09}, "sites": [["N", "2i", 0.0118, 0.3797, 0.3416], ["H", "2i", 0.2409, 0.6337, 0.8348], ["H", "2i", 0.2873, 0.258, 0.3084], ["H", "2i", 0.4634, 0.4902, 0.764], ["H", "2i", 0.4892, 0.3055, 0.4991], ["Ru", "2i", 0.0044, 0.1272, 0.1043], ["C", "2i", 0.1175, 0.8689, 0.1962], ["C", "2i", 0.1194, 0.5337, 0.6144], ["C", "2i", 0.1323, 0.4147, 0.4537], ["C", "2i", 0.1753, 0.7938, 0.3157], ["C", "2i", 0.2483, 0.5586, 0.7297], ["C", "2i", 0.27, 0.0636, 0.9121], ["C", "2i", 0.2757, 0.3321, 0.4131], ["C", "2i", 0.3812, 0.4739, 0.6872], ["C", "2i", 0.3963, 0.3607, 0.5269], ["C", "2i", 0.4227, 0.1039, 0.8519], ["O", "2i", 0.0913, 0.7733, 0.0524], ["O", "2i", 0.0986, 0.0204, 0.2551], ["O", "2i", 0.211, 0.9251, 0.832], ["O", "2i", 0.2182, 0.1738, 0.0332], ["F", "2i", 0.0597, 0.7809, 0.4002], ["F", "2i", 0.231, 0.6463, 0.2428], ["F", "2i", 0.2871, 0.8842, 0.417], ["F", "2i", 0.3927, 0.1279, 0.7179], ["F", "2i", 0.4787, 0.0168, 0.1787], ["F", "2i", 0.4954, 0.2356, 0.9568]]}}, "measured": ["Measured at 100 K: a = 8.574 Å, b = 8.863 Å, c = 9.006 Å, α = 112.65°, β = 93.21° and γ = 90.09° (Miyasaka et al., Journal of the Chemical Society, Dalton Transactions, 2001; COD 7010221). The relaxed volume is 4.8% smaller. In the measured cell, the relaxed fractional coordinates put every atom within 0.23 Å of its measured place."], "notes_on_the_results": {"notes": ["DFT reaches this structure both by itself and after a learned potential has taken the relaxation's first steps. No distortion of lower symmetry was looked for, except any that an order of spins or orbitals brings, so the crystal may be unstable against one.", "The strongest bonds, judged by their lengths, form chains, and the shortest contact between those is H–F at 2.45 Å. Between atoms other than H it is F–F at 2.69 Å."]}, "run_times": {"relaxation_and_ground_state": ["The learned potential PET-MAD, first guess at the structure, which DFT may not use (52 atoms): 39 s on 4 vCPUs (AMD EPYC).", "r²SCAN+rVV10 single point, 26 runs: from 13 s (52 atoms, 3×3×3 k-mesh, light settings) to 70 s (52 atoms, 96 k-points, spin-polarised) on 16 vCPUs, summing to 12 min.", "r²SCAN+rVV10 relaxation, 5 runs (spin-polarised): from 38 s (52 atoms, 18 k-points, 7 steps) to 2.3 min (104 atoms, 36 k-points, 5 steps) on 16 vCPUs (AMD EPYC), summing to 7.8 min.", "r²SCAN+rVV10 single point (52 atoms, 3×3×3 k-mesh, spin-polarised, light settings): 3.3 min on 16 vCPUs (AMD EPYC).", "r²SCAN+rVV10 single point with band energies, 2 runs (104 atoms, 36 k-points, spin-polarised): 2.3 min (bands at 53 k-points) and 3.9 min (bands at 103 k-points) on 16 vCPUs (AMD EPYC).", "Together these used 7.9 vCPU-hours."]}}